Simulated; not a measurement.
{"formula": "BaSrZn2F8", "space_group": "I-4", "property": "refractive index and optical absorption", "method": {"name": "r²SCAN by independent particles, moved to HSE06's gap, without excitons, local fields, phonons or spin–orbit coupling", "program": "dft", "known_error": "In our tests on 54 crystals with direct gaps over 1.2 eV, it missed the refractive index measured below the gap by 3% on average, while Abbe numbers were about a quarter too high, and absorption near the edge was often only half the measured."}, "notes": ["The onsets rest on HSE06's gap, which is too narrow in such halides, and leave out excitons, which lower a real edge and so take back part of that error. In our tests on five, that gap lay from 1.5 eV under the measured edge of absorption to 0.3 above it.", "The remaining notes are on the crystal's structure and ground state.", "The gap of a halide in r²SCAN is typically 25 to 35% too narrow, by our tests."], "structure": {"cell": {"a": 5.549, "c": 12.07}, "sites": [["Ba", "2a", 0, 0, 0], ["Sr", "2c", 0, 0.5, 0.25], ["Zn", "2b", 0, 0, 0.5], ["Zn", "2d", 0, 0.5, 0.75], ["F", "8g", 0.1422, 0.2528, 0.4136], ["F", "8g", 0.1651, 0.751, 0.828]], "relaxed_in": "r²SCAN", "starting_structure": "a calculated one from the Alexandria database"}, "values": {"refractive_index_at_long_wavelengths": 1.47, "electronic_permittivity": 2.16, "refractive_index_at_589_nm": 1.48, "birefringence_at_long_wavelengths": 0.002, "birefringence_at_589_nm": 0.002, "abbe_number": 93, "onset_of_direct_absorption_at_1_per_μm_eV": 7.7, "onset_above_band_gap_eV": 0.27, "onset_of_direct_absorption_at_10_per_μm_eV": 8.55, "direct_absorption_at_589_nm_per_μm": 0, "efficiency_of_an_ideal_solar_cell_0.5_μm_thick_by_direct_absorption_percent": 0.0}, "ground_state": {"method": "r²SCAN", "program": "dft", "energy_above_hull_meV_per_atom": 45, "magnetic_order": "none"}, "notes_on_the_results": {"notes": ["Every transition is moved up by 1.69 eV, which makes the least direct gap 7.43 eV, as in HSE06. That is also its band gap.", "The transition across r²SCAN's least direct gap, at Γ, is weak: its Kane energy 2|p|²/m is 0.63 eV, as a mean over polarisations (0.00 across c and 1.9 along c). The first transition at that point whose mean Kane energy is 1 eV or more lies 0.34 eV higher.", "Some polarisation reaches 1 per μm at 7.46 eV, and at 7.78 eV all of them do, a spread of 0.32 eV. By axis, it is first reached at 7.78 eV across c and 7.46 eV along c.", "Up to 14 eV, the mean ε₂, smoothed, has peaks of 0.98 at 10.1 eV and 2.6 at 13.4 eV."]}, "run_times": {"this_property": ["HSE06 single point with band energies (12 atoms, 32 k-points, bands at 2 k-points): 20 s on 16 vCPUs (AMD EPYC).", "r²SCAN single point with independent-particle optics, 2 runs (12 atoms, 5×5×5 k-mesh): 18 s (1 k-point for the optics, 37 empty bands) and 2.2 min (52 empty bands) on 4 vCPUs (AMD EPYC).", "Together these used 15 vCPU-minutes."]}}